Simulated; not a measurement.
{"formula": "PtSe2", "space_group": "Pbca", "property": "band gap under pressure", "method": {"name": "r²SCAN+rVV10, from cells of slightly less and more volume with the shape and atoms relaxed, at 0 K", "program": "dft", "known_error": "In our tests of r²SCAN on nine mostly stiff crystals without moments, the gap's dE/d ln V was on average 1.0 eV from the measured one and its dE/dP 7 meV per GPa, though a soft crystal's error per GPa can be many times that."}, "notes": ["Its molecules, chains or layers are only weakly bound to one another, so the modulus, and any slope per GPa, is rough.", "The slopes leave out spin–orbit coupling, which can change them."], "caution": "The crystal's structure or ground state is in some doubt; see the notes after the results.", "structure": {"cell": {"a": 5.708, "b": 5.856, "c": 8.227}, "sites": [["Pt", "4a", 0, 0, 0], ["Se", "8c", 0.1124, 0.1207, 0.4099]], "relaxed_in": "r²SCAN+rVV10", "starting_structure": "a calculated one from the Alexandria database"}, "values": {"gap_slope_with_pressure_meV_per_GPa": -151, "gap_slope_with_log_volume_eV": 4.59, "least_direct_gap_slope_with_log_volume_eV": 7.16, "hydrostatic_bulk_modulus_GPa": 30.3}, "ground_state": {"method": "r²SCAN+rVV10", "program": "dft", "energy_above_hull_meV_per_atom": 133, "band_gap_eV": 0.98, "band_gap_with_spin_orbit_eV": 0.94, "magnetic_order": "none"}, "notes_on_the_results": {"notes": ["With 2% less and more volume (steps of 0.02 in ln V), and the shape and atoms relaxed, the pressure changes by +0.67 and −0.54 GPa, which is a bulk modulus of 30.3 GPa. Each 1% of volume changes a by 0.03%, b by 0.06% and c by 0.91%.", "The r²SCAN+rVV10 gap changes by −96 meV when squeezed and by +88 meV when stretched, so dE/d ln V is 4.59 eV and dE/dP is −151.4 meV per GPa.", "The least direct gap changes by −150 meV when squeezed and by +136 meV when stretched, so its dE/d ln V is 7.16 eV and its dE/dP is −236.1 meV per GPa.", "The remaining notes are on the crystal's structure and ground state.", "The crystal lies 133 meV per atom above another structure of this formula, a measured one (COD 1539198) in space group P-3m1.", "At its size, the gap in r²SCAN+rVV10 is typically 20 to 40% too narrow, by our tests, and can be under half the real one."]}, "run_times": {"this_property": ["r²SCAN+rVV10 relaxation in a fixed cell, 6 runs (12 atoms, 150 k-points): from 9 s (1 step) to 19 s (4 steps) on 16 vCPUs (AMD EPYC), summing to 87 s.", "r²SCAN+rVV10 single point with band energies, 3 runs (12 atoms, bands at 49 k-points): from 8 s to 9 s (both of those: 36 k-points) on 16 vCPUs (AMD EPYC), summing to 26 s.", "Together these used 30 vCPU-minutes."]}}